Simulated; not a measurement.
{"formula": "BaInSn6", "space_group": "Amm2", "property": "relaxed structure and formation energy", "method": {"name": "r²SCAN", "program": "dft", "known_error": "On alloys and other crystals with few anions or none in our tests, it missed measured formation enthalpies by 0.05 eV per atom and volumes by 1.5% on average. Its competing phases and elements may have used any of our builds. Put on one zero, their energies agreed within 0.13 meV per atom in nine of ten, but about one magnetic run in fifty ended in another state."}, "notes": ["The values with spin–orbit coupling rest on a further run, with no atom moved. All the others leave it out.", "The hull is built from a list of measured and predicted phases of these elements, in the same method. Most of those were relaxed by a learned potential and then loosely by DFT, which in a few left the potential's cell as it was.", "The states at the Fermi level are averaged over about 0.1 eV.", "A label such as Sn1 counts that element's sites, in the structure's order.", "The formation energy is relative to bcc Ba, tetragonal In and grey Sn.", "Our list of phases has no other structure of this formula, so none was compared.", "r²SCAN puts grey tin, the reference for Sn, about 0.1 eV per atom too far below white tin, the metal (against the real difference in Mehl et al., arXiv:2010.07168). So a metal's formation energy can be about 0.1 eV too high for each Sn atom, as our fit to measured intermetallics also finds, with a wide scatter. That changes its energy above the hull only where elemental Sn is a competing phase."], "values": {"formation_energy_eV_per_atom": -0.158, "energy_above_hull_meV_per_atom": 118, "cohesive_energy_eV_per_atom": 3.16, "band_gap_eV": 0.0, "states_at_fermi_level_per_eV_per_atom": 0.44, "unenhanced_sommerfeld_coefficient_mJ_per_K2_per_mol_of_atoms": 1.03, "density_g_per_cm3": 6.58, "volume_Å3_per_atom": 30.43, "magnetic_order": "none", "formation_energy_with_spin_orbit_eV_per_atom": -0.158, "band_gap_with_spin_orbit_eV": 0.0, "states_at_fermi_level_with_spin_orbit_per_eV_per_atom": 0.43, "dimensions_of_bonding": 3, "is_polar": true, "nearest_neighbours_Å": {"Sn–Sn": 3.04, "In–Sn": 3.15, "Ba–Sn": 3.56}, "neighbours": {"Ba": "10 Sn at 3.56 to 3.81 Å and 2 In at 3.82 Å [2 more Sn at 4.33 Å]", "In": "8 Sn (4 at 3.15, 2 at 3.36 and 2 at 3.43 Å) and 2 Ba at 3.82 Å", "Sn1": "6 Sn (2 at 3.21 and 4 at 3.23 Å) and 2 In at 3.36 Å", "Sn2": "6 Sn (2 at 3.04 and 4 at 3.14 Å) and 2 Ba at 3.56 Å", "Sn3": "5 Sn (2 at 3.14, 1 at 3.21 and 2 at 3.24 Å), 2 In at 3.15 Å and 2 Ba at 3.74 and 3.81 Å", "Sn4": "6 Sn at 3.04 to 3.24 Å, 1 In at 3.43 Å and 2 Ba at 3.64 Å"}, "lowest_mixture_of_other_formulas": [{"formula": "Sn", "share_of_atoms": 0.562}, {"formula": "BaSn2", "space_group": "P-3m1", "share_of_atoms": 0.281, "formation_energy_eV_per_atom": -0.696, "structure_is_from": "the Materials Project"}, {"formula": "BaIn4", "space_group": "I4/mmm", "share_of_atoms": 0.156, "formation_energy_eV_per_atom": -0.513, "structure_is_from": "the Materials Project"}], "energy_above_that_mixture_meV_per_atom": 118}, "structure": {"cell": {"a": 4.584, "b": 8.541, "c": 12.434}, "sites": [["Ba", "2a", 0, 0, 0], ["In", "2b", 0.5, 0, 0.2455], ["Sn", "2a", 0, 0, 0.4435], ["Sn", "2b", 0.5, 0, 0.7808], ["Sn", "4d", 0, 0.2479, 0.7525], ["Sn", "4e", 0.5, 0.1872, 0.5731]], "relaxed_in": "r²SCAN", "before_relaxation": {"source": "a calculated one from the Alexandria database", "space_group": "Amm2", "cell": {"a": 4.764, "b": 8.388, "c": 12.369}, "sites": [["Ba", "2a", 0, 0, 0], ["In", "2b", 0.5, 0, 0.2421], ["Sn", "2a", 0, 0, 0.4501], ["Sn", "2b", 0.5, 0, 0.7837], ["Sn", "4d", 0, 0.2468, 0.7528], ["Sn", "4e", 0.5, 0.1898, 0.5706]]}}, "notes_on_the_results": {"notes": ["DFT reaches this structure both by itself and after a learned potential has taken the relaxation's first steps. No distortion of lower symmetry was looked for, except any that an order of spins or orbitals brings, so the crystal may be unstable against one.", "No moments survive from a start with parallel spins."]}, "run_times": {"relaxation_and_ground_state": ["The learned potential PET-MAD, first guess at the structure, which DFT may not use (8 atoms): 13 s on 4 vCPUs (Intel Xeon).", "r²SCAN single point, 5 runs (8 atoms): from 10 s (128 k-points, light settings) to 28 s (128 k-points, spin-polarised, light settings) on 4 vCPUs, summing to 93 s.", "r²SCAN relaxation, 2 runs (8 atoms): 14 s (150 k-points, 6 steps) and 20 s (336 k-points, 5 steps) on 16 vCPUs (AMD EPYC).", "r²SCAN relaxation (8 atoms, 72 k-points, 7 steps): 26 s on 4 vCPUs (AMD EPYC).", "r²SCAN single point with band energies (8 atoms, 224 k-points, bands at 166 k-points): 13 s on 16 vCPUs (AMD EPYC).", "r²SCAN single point with density of states (8 atoms, 105 k-points, 840-point k-mesh for the density of states): 14 s on 16 vCPUs (AMD EPYC).", "r²SCAN+SOC single point with density of states (8 atoms, 105 k-points, 840-point k-mesh for the density of states): 48 s on 16 vCPUs (AMD EPYC).", "Together these used 38 vCPU-minutes."]}}